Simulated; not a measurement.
{"formula": "V4MnFe", "space_group": "C2/m", "property": "relaxed structure and formation energy", "method": {"name": "r²SCAN", "program": "dft", "known_error": "On magnetic metals in our tests, it missed measured formation enthalpies by 0.08 eV per atom and volumes by 2% on average. Its competing phases and elements may have used any of our builds. Put on one zero, their energies agreed within 0.13 meV per atom in nine of ten, but about one magnetic run in fifty ended in another state."}, "notes": ["A learned potential took the relaxation's first steps, and DFT finished it. No distortion of lower symmetry was looked for, except any that an order of spins or orbitals brings, so the crystal may be unstable against one.", "The hull is built from a list of measured and predicted phases of these elements, in the same method. Most of those were relaxed by a learned potential and then loosely by DFT, which in a few left the potential's cell as it was.", "In our tests the cohesive energies of 22 transition metals missed by 0.4 eV per atom on average, and a compound carries its elements' errors in proportion.", "The states at the Fermi level are averaged over about 0.1 eV.", "A label such as V1 counts that element's sites, in the structure's order.", "The formation energy is relative to bcc V, antiferromagnetic δ-Mn (lower in r²SCAN than its usual form) and ferromagnetic bcc Fe.", "Our list of phases has no other structure of this formula, so none was compared.", "r²SCAN puts the magnetic metals Cr, Fe and Co too low in energy beside many of their compounds, so one that has been made can seem unstable, most of all where that element is among its competing phases. In our tests, the formation energies of CoSb, Co₂P, Zr₂Co, HfCo₂, FeGe, FeSi and Cr₃Si lay about 0.1 to 0.2 eV per atom above measured ones, but those of Pt's alloys with Cr or Fe (CrPt₃, FePt, FePt₃ and Fe₃Pt) lay about as far below.", "r²SCAN can give a metal moments that are too large, or that the real one lacks, and can choose the wrong order."], "structure": {"cell": {"a": 9.332, "b": 2.938, "c": 5.901, "beta": 108.44}, "sites": [["V", "4i", 0.3355, 0, 0.6681], ["V", "4i", 0.3364, 0, 0.1678], ["Mn", "2a", 0, 0, 0], ["Fe", "2c", 0, 0, 0.5]], "relaxed_in": "r²SCAN", "before_relaxation": {"source": "a calculated one from the Alexandria database", "space_group": "C2/m", "cell": {"a": 9.275, "b": 2.89, "c": 5.783, "beta": 108.17}, "sites": [["V", "4i", 0.3364, 0, 0.6697], ["V", "4i", 0.3382, 0, 0.1675], ["Mn", "2a", 0, 0, 0], ["Fe", "2c", 0, 0, 0.5]]}}, "values": {"formation_energy_eV_per_atom": -0.117, "energy_above_hull_meV_per_atom": 14, "cohesive_energy_eV_per_atom": 4.55, "band_gap_eV": 0.0, "states_at_fermi_level_per_eV_per_atom": 0.59, "unenhanced_sommerfeld_coefficient_mJ_per_K2_per_mol_of_atoms": 1.38, "density_g_per_cm3": 6.8, "volume_Å3_per_atom": 12.79, "magnetic_order": "antiferromagnetic", "kind_of_order_is_decided_in_this_method": true, "net_moment_μB_per_formula_unit": 0.0, "dimensions_of_bonding": 3, "is_polar": false, "nearest_neighbours_Å": {"V–Fe": 2.54, "V–Mn": 2.54}, "neighbours": {"V1": "2 Mn at 2.54 Å, 3 Fe (2 at 2.54 and 1 at 2.97 Å) and 9 V (4 at 2.58 and 5 at 2.91 to 2.96 Å)", "V2": "3 Mn (2 at 2.54 and 1 at 2.98 Å), 2 Fe at 2.54 Å and 9 V (4 at 2.58 and 5 at 2.91 to 2.96 Å)", "Mn": "10 V (8 at 2.54 and 2 at 2.98 Å), 2 Mn at 2.94 Å and 2 Fe at 2.95 Å", "Fe": "10 V (8 at 2.54 and 2 at 2.97 Å), 2 Fe at 2.94 Å and 2 Mn at 2.95 Å"}, "lowest_mixture_of_other_formulas": [{"formula": "V3Fe", "space_group": "P4/mmm", "share_of_atoms": 0.667, "formation_energy_eV_per_atom": -0.085, "structure_is_by_analogy": true}, {"formula": "VMn", "space_group": "Pm-3m", "share_of_atoms": 0.333, "formation_energy_eV_per_atom": -0.224, "structure_is_from": "the Materials Project"}], "energy_above_that_mixture_meV_per_atom": 14}, "notes_on_the_results": {"notes": ["The relaxed crystal is itself among the listed phases, one from Alexandria."]}, "run_times": {"relaxation_and_ground_state": ["The learned potential PET-OMat, first guess at the structure, which DFT may not use (6 atoms): 6 s on 4 vCPUs (AMD EPYC).", "r²SCAN single point, 5 runs (6 atoms, spin-polarised): from 32 s (135 k-points) to 82 s (588 k-points, light settings) on 4 vCPUs (AMD EPYC), summing to 5.0 min.", "r²SCAN single point (6 atoms, 720 k-points, spin-polarised, light settings): 30 s on 16 vCPUs (AMD EPYC).", "r²SCAN relaxation, 4 runs (spin-polarised): from 17 s (6 atoms, 525 k-points, 7 steps) to 35 s (12 atoms, 264 k-points, 9 steps) on 16 vCPUs (AMD EPYC), summing to 1.7 min.", "r²SCAN single point, 12 runs (6 atoms, light settings): from 13 s (756 k-points) to 43 s (540 k-points, spin-polarised) on 4 vCPUs (AMD EPYC), summing to 4.9 min.", "r²SCAN single point, 41 runs (spin-polarised): from 8 s (6 atoms, 756 k-points, light settings) to 23 s (12 atoms, 378 k-points, light settings) on 16 vCPUs (AMD EPYC), summing to 10 min.", "r²SCAN single point with band energies (12 atoms, 576 k-points, bands at 396 k-points, spin-polarised): 43 s on 16 vCPUs (AMD EPYC).", "Together these used 4.1 vCPU-hours."]}}